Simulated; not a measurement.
{"material": "amorphous Si₇₈Ge₂₂ oxide", "family": "silicate glasses and oxynitrides", "design": {"base": "Si", "second": "Ge", "second_percent": 22, "third": null, "third_percent": 0, "fourth": null, "fourth_percent": 0, "nitrogen": 0}, "nominal_atomic_percent": {"Ge": 7.33, "O": 66.67, "Si": 26.0}, "method": "One cell of this glass, which learned potentials quenched from the melt and DFT then relaxed. One cell's values scatter about the glass's. Springs kept the hot anions from pairing. So fast a quench leaves more disorder than a real glass has, and the composition may really crystallise or unmix. VASP then calculated the cells in r²SCAN+rVV10 at one k-point, without spin. A cell counts as relaxed if no force is over 0.15 eV/Å. A learned potential proposes how the ions follow a strain or a field, and directions in which it slides are pinned. That can leave one cell's modulus a fifth too high. The moduli are Voigt's averages, an upper bound. Neighbours are counted within 1.32 times the cation's usual distance to its three nearest anions, and their means are over the cations. The mean bond length averages each kind of bond's median. The formation energy is from the elements' crystals and molecules, whose runs had their own cutoff and k-meshes, with no correction. The electrons' responses are plain r²SCAN's. The spectrum is of independent electrons on a finer mesh, with the empty bands raised by HSE06's shift. Tauc's line is fitted where α is 30,000 to 100,000 per cm, and no gap is given where it ends well below the cells' lowest transitions. The index is at 633 nm, from ε∞ in a finite field, with that spectrum's dispersion.", "check_against_measurements": {"summary": "Against measurements on dense films and bulk glasses of oxides and oxynitrides, this method's mean error, and its root-mean-square error in a change, were: density 1% low and 5% (45 cases); Young's modulus 18% low and 21% (29 cases); index 1% high and 3% (34 cases); dielectric constant κ 3% low and 37% (76 cases); Tauc gap 13% low and 23% (31 cases, and 1 with no value). Over amorphous materials of all sorts, they were 1% high and 2% for 50 bond lengths, and 1% high and 13% for 53 coordination numbers. No formation energy or thermal conductivity was compared.", "properties": {"density": {"bar": "met", "least_change_taken_as_resolved": "12%"}, "Young's modulus": {"bar": "missed, with an error in a change of 21% (23% among films), against a bar of 11% and 64% for predicting no change", "least_change_taken_as_resolved": "26%"}, "refractive index": {"bar": "missed, with an error in a change of 4.1% among films, against a bar of 3.5% and 19% for predicting no change", "least_change_taken_as_resolved": "7%"}, "dielectric constant κ": {"bar": "missed, with an error in a change of 37% (45% among films), against a bar of 15% and 90% for predicting no change", "least_change_taken_as_resolved": "57%"}, "Tauc gap": {"bar": "missed, with an error in a change of 23%, against a bar of 9% and 39% for predicting no change", "least_change_taken_as_resolved": "26%"}, "mean bond length": {"bar": "missed, with an error in a change of 2.7% among films, against a bar of 2% and 22% for predicting no change", "least_change_taken_as_resolved": "4%"}, "mean coordination number": {"bar": "missed, with an error in a change of 13% (15% among films), against a bar of 10% and 69% for predicting no change", "least_change_taken_as_resolved": "17%"}}}, "atoms_in_the_cell": {"Ge": 7, "O": 66, "Si": 26}, "density_g_per_cm3": 2.673, "youngs_modulus_gpa": 61.205, "mean_coordination": 4.0, "mean_bond_length_angstrom": 1.648, "formation_energy_ev_per_atom": -2.697, "static_dielectric_constant": 4.367, "refractive_index": 1.521, "tauc_gap_ev": 6.148, "bulk_modulus_gpa": 31.768, "shear_modulus_gpa": 25.959, "electronic_dielectric_constant": 2.287, "hse06_gap_between_levels_at_gamma_ev": 5.955, "failures": [], "structure_from_the_learned_potential": {"cubic_cell_side_angstrom": 11.312, "positions_angstrom": {"Ge": [[5.279, 1.833, 9.284], [2.576, 10.797, 2.59], [1.202, 6.215, 1.373], [1.131, 5.535, 6.523], [9.864, 4.142, 8.875], [10.013, 6.788, 10.42], [6.67, 9.01, 1.994]], "O": [[5.057, 3.553, 9.082], [6.44, 4.507, 11.182], [2.214, 10.872, 9.441], [3.823, 4.6, 11.184], [1.722, 4.551, 1.336], [0.091, 3.386, 8.764], [8.116, 8.133, 2.475], [2.499, 0.126, 4.192], [8.227, 0.904, 10.91], [6.931, 8.064, 8.835], [8.783, 8.685, 7.071], [4.571, 6.097, 4.863], [7.299, 10.055, 0.74], [6.712, 5.476, 3.269], [5.965, 8.193, 5.356], [7.895, 3.19, 2.696], [8.279, 0.654, 2.27], [4.623, 1.464, 10.848], [0.991, 11.005, 1.897], [11.128, 5.308, 5.354], [8.836, 3.945, 7.509], [6.907, 1.502, 8.832], [2.057, 8.36, 8.902], [9.936, 7.371, 4.259], [3.017, 9.113, 2.511], [9.529, 5.129, 3.133], [4.245, 1.587, 5.604], [9.178, 9.689, 4.38], [5.257, 8.127, 1.412], [8.93, 3.733, 10.307], [6.546, 1.445, 4.207], [7.57, 5.562, 9.112], [3.885, 0.151, 1.67], [6.179, 9.946, 3.38], [2.177, 1.965, 8.368], [4.595, 10.343, 5.406], [9.456, 1.252, 8.504], [9.485, 8.302, 9.713], [6.077, 6.241, 7.056], [9.864, 10.895, 6.512], [10.375, 5.822, 8.998], [5.124, 6.169, 9.532], [1.395, 7.312, 6.317], [4.166, 5.12, 2.452], [7.228, 10.414, 5.843], [8.104, 4.31, 5.101], [8.679, 6.119, 0.074], [5.991, 1.75, 1.673], [5.142, 3.622, 4.309], [0.782, 9.396, 11.14], [0.62, 6.305, 3.002], [3.388, 9.153, 11.104], [2.544, 11.191, 6.784], [0.105, 1.659, 6.782], [8.087, 10.39, 8.99], [10.691, 8.902, 2.223], [0.093, 6.757, 0.148], [4.418, 0.68, 8.324], [6.492, 2.822, 6.448], [2.085, 5.825, 8.06], [9.969, 10.739, 0.637], [8.91, 1.908, 5.954], [1.552, 3.821, 6.524], [3.516, 2.693, 1.651], [3.894, 7.643, 7.022], [2.731, 7.021, 1.085]], "Si": [[4.505, 1.529, 1.129], [6.408, 6.556, 8.601], [8.059, 4.564, 3.518], [8.18, 0.657, 9.321], [11.29, 9.982, 1.138], [3.318, 4.264, 1.362], [7.183, 1.748, 2.743], [9.479, 8.551, 3.277], [2.407, 7.385, 7.652], [2.097, 9.422, 10.15], [5.085, 4.698, 10.236], [5.593, 2.351, 5.177], [10.662, 5.979, 3.949], [3.638, 8.361, 1.202], [8.355, 8.838, 8.649], [5.171, 5.11, 3.712], [8.445, 11.221, 0.841], [5.083, 7.054, 6.065], [6.017, 9.76, 4.981], [7.876, 4.945, 10.595], [8.766, 9.875, 5.938], [8.067, 3.247, 6.296], [3.471, 0.165, 5.486], [0.999, 2.735, 7.594], [9.919, 1.114, 6.937], [2.813, 0.489, 8.264]]}}, "structure_relaxed_by_dft": {"cubic_cell_side_angstrom": 11.254, "positions_angstrom": {"Ge": [[5.261, 1.835, 9.194], [2.562, 10.731, 2.568], [1.17, 6.165, 1.426], [1.155, 5.503, 6.482], [9.822, 4.138, 8.838], [9.905, 6.758, 10.442], [6.637, 8.952, 1.97]], "O": [[4.987, 3.546, 8.971], [6.349, 4.431, 11.104], [2.215, 10.844, 9.432], [3.736, 4.551, 11.091], [1.661, 4.492, 1.344], [0.131, 3.443, 8.648], [8.101, 8.091, 2.428], [2.474, 0.139, 4.16], [8.213, 0.934, 10.862], [6.862, 8.054, 8.779], [8.765, 8.647, 7.058], [4.549, 6.07, 4.813], [7.226, 10.013, 0.704], [6.667, 5.454, 3.197], [5.971, 8.147, 5.309], [7.866, 3.155, 2.696], [8.243, 0.616, 2.274], [4.621, 1.464, 10.765], [0.993, 10.956, 1.849], [11.021, 5.26, 5.407], [8.772, 3.967, 7.484], [6.907, 1.55, 8.772], [2.064, 8.356, 8.818], [9.874, 7.325, 4.273], [2.994, 9.042, 2.519], [9.495, 5.099, 3.118], [4.195, 1.59, 5.588], [9.117, 9.645, 4.354], [5.23, 8.04, 1.418], [8.881, 3.699, 10.264], [6.505, 1.417, 4.208], [7.522, 5.556, 9.099], [3.885, 0.105, 1.636], [6.166, 9.908, 3.35], [2.207, 1.97, 8.325], [4.565, 10.289, 5.365], [9.452, 1.29, 8.455], [9.384, 8.275, 9.732], [6.082, 6.187, 7.005], [9.838, 10.86, 6.47], [10.314, 5.819, 9.019], [5.064, 6.148, 9.471], [1.483, 7.26, 6.207], [4.113, 5.077, 2.409], [7.192, 10.377, 5.839], [8.03, 4.329, 5.074], [8.573, 6.061, 0.143], [5.966, 1.727, 1.666], [5.119, 3.598, 4.261], [0.778, 9.315, 11.069], [0.662, 6.244, 3.086], [3.384, 9.087, 11.053], [2.514, 11.112, 6.759], [0.146, 1.682, 6.709], [8.054, 10.377, 8.938], [10.68, 8.837, 2.241], [0.012, 6.744, 0.266], [4.428, 0.636, 8.263], [6.442, 2.825, 6.429], [2.031, 5.822, 8.055], [9.899, 10.625, 0.621], [8.876, 1.937, 5.917], [1.664, 3.809, 6.443], [3.478, 2.641, 1.627], [3.928, 7.599, 7.007], [2.689, 6.962, 1.082]], "Si": [[4.489, 1.496, 1.102], [6.362, 6.535, 8.556], [8.013, 4.551, 3.484], [8.171, 0.698, 9.271], [11.238, 9.905, 1.124], [3.257, 4.208, 1.334], [7.149, 1.714, 2.745], [9.445, 8.5, 3.268], [2.423, 7.358, 7.595], [2.099, 9.373, 10.096], [5.004, 4.666, 10.151], [5.549, 2.344, 5.159], [10.604, 5.931, 3.983], [3.614, 8.288, 1.207], [8.298, 8.814, 8.625], [5.131, 5.083, 3.655], [8.394, 11.155, 0.826], [5.088, 7.008, 6.019], [5.998, 9.72, 4.952], [7.8, 4.89, 10.566], [8.733, 9.833, 5.918], [8.013, 3.265, 6.271], [3.435, 0.161, 5.46], [1.058, 2.75, 7.516], [9.902, 1.14, 6.88], [2.815, 0.478, 8.23]]}}, "run_times": ["melt and quench on the learned potential PET-MAD-S 1.6 (with VASP's single points, to correct its pressure), 6 runs (99 to 102 atoms): 6,815 to 11,525 s each on 4 vCPUs (AMD EPYC).", "r²SCAN+rVV10 relaxation in VASP, 6 runs (99 to 102 atoms): 469 to 2,104 s each on 16 vCPUs (AMD EPYC, Intel Xeon).", "r²SCAN response to a field in VASP, 4 runs (99 to 102 atoms): 1,469 to 5,940 s each on 16 vCPUs (AMD EPYC).", "r²SCAN response to a field in VASP (again, by damped steps, as the Born charges had missed their sum rule), 3 runs (99 to 102 atoms): 2,011 to 2,404 s each on 16 vCPUs (AMD EPYC).", "r²SCAN+rVV10 force constants in VASP, 4 runs (99 to 102 atoms): 943 to 1,245 s each on 16 vCPUs (AMD EPYC, Intel Xeon).", "r²SCAN+rVV10 elastic constants in VASP, 6 runs (99 to 102 atoms): 1,297 to 2,685 s each on 16 vCPUs (AMD EPYC, Intel Xeon).", "HSE06 levels in VASP, 4 runs (99 to 102 atoms): 192 to 416 s each on 16 vCPUs (AMD EPYC).", "r²SCAN optical spectrum in VASP, 4 runs (99 to 102 atoms): 545 to 794 s each on 16 vCPUs (AMD EPYC)."]}